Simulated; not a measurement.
{"material": "amorphous GeO₂", "defect": "Ga in place of Ge", "method": "These results are calculated by density functional theory, in the hybrid HSE06 unless a key names another functional. The film is modelled by 6 periodic cells, with no surface, which were chosen from 11 for a low energy and a wide gap. First the learned potential PET-MAD-S 1.6 quenched them from the melt at about 60 K/ps, with springs to keep hot anions from pairing. r²SCAN then aged each by keeping whichever of over 100 local disturbances lowered it, and r²SCAN+rVV10 relaxed it to zero stress. Plain r²SCAN then relaxed its atoms once more. Each site is a random Ge atom of a cell. The film only relaxes about the defect, and isn't melted or annealed with it, so an impurity that was there during growth may be bonded otherwise. Our plane-wave PAW DFT code relaxed each charge at fixed volume and spin, first in r²SCAN (500 eV) from distorted starts and from the neighbouring charges' structures, and then in HSE06 (450 eV) from the best of those, at the k-point (¼, ¼, ¼), with Γ too for the band edges. Spin–orbit coupling and zero-point motion are left out. Charged cells have Kumagai and Oba's correction, and vertical levels that of Gake et al., both in our own code, with the film's dielectric constants from perturbation theory in r²SCAN, at Γ in one to three of its cells.", "known_error": "In our tests, mostly on vacancies, H and main-group guests in oxides and nitrides, a site's thermodynamic level in HSE06 moved by 0.05 eV in VASP at the same structures (root mean square), by 0.2 in a cell four times as large, and by 0.2 with 60% more starts, which moved a mean of six sites by 0.1. Most hardly moved, and a few by 1 eV or more. Those starts moved HSE06's vertical levels by 0.4 eV, and formation energies in both HSE06 and r²SCAN by 0.2, apart from two sites in Si₃N₄. Where we compared them, HSE06's gaps of such cells lay from about 1.5 eV under measured ones (SiO₂ and AlN) to about 1 over (Nb₂O₅), so whether a level near an edge is in a real film's gap isn't settled.", "check_against_measurements": "In HSE06, eleven vertical levels in amorphous oxides were 0.9 eV from measured absorption, photoemission and detrapping energies (root mean square), which misses our bar of 0.6, though an absorption also has the attraction that these leave out. The error in a change was 1.2 eV, against 2.1 for predicting none. HSE06's thermodynamic levels in two silicate glasses failed against redox potentials in melts: under 80% of pairs were in order, and changes were worse than predicting none. A melt compensates each charge and these cells don't, and the errors follow the defect's charge, by about 1 eV for each unit.", "definitions": "A level is the Fermi level at which two relaxed charges are equal in energy, whatever barrier lies between them. A vertical level keeps the atoms of its first charge, and has no attraction between electron and hole. Each method's edges are its own highest filled and lowest empty levels of the same cell with nothing added. They can be tail states, and they and the film's own traps can lie on the miscoordinated atoms that a fast quench leaves. U is the level at which a charge gains an electron less that at which it loses one. It is given only at sites where every carrier is on or beside the defect, and the spin on the Ga changes in both steps with no bond between anions made or broken, so its mean needn't be the difference of the mean levels. A carrier counts as spread if under about half of it lies in a sphere of 15 atoms' volume. So small a cell can't hold a shallow, hydrogen-like state. A state with no unpaired electron is spin-restricted. Each method has its own state of each charge, which is the lowest that it found, except that one with a spread carrier has to be 0.7 eV lower to count, and one with a carrier trapped elsewhere 0.5 eV. Charges that weren't tried can be lower, as the film itself can trap further carriers. A bond is any contact within 0.45 Å of the covalent radii's sum that no third atom bridges at over 80°. Formation energies have the Fermi level at the method's own valence edge, and exchange atoms with α-Ga and Ge. They leave out what the glass itself gained, where undoing the defect shows a gain. If the Ga held all the change, its formal valence would be the charge plus 4. An atom's spin or share is that in its Voronoi cell.", "charges_tried": ["0", "−1", "−2"], "charges_left_out_as_too_large_for_the_cell": ["−3"], "site": "5 of 6", "place_angstrom": [10.77, -0.15, 6.56], "bonds_of_the_Ge_that_was_there_in_r2scan": "O at 1.73, O at 1.75, O at 1.76, O at 1.77 Å", "the_host_cells_atoms_by_number_of_bonds_in_r2scan": {"Ge": {"4": 36}, "O": {"2": 72}}, "structure_before_relaxing_made_from_the_r2scan_host": {"lattice_angstrom": [[12.326, -0.205, -0.277], [-0.206, 11.805, -0.128], [-0.279, -0.127, 11.4]], "positions_angstrom": {"Ge1": [4.34, 6.1, 3.84], "Ge2": [3.3, 0.14, 9.24], "Ge3": [2.19, 4.35, 8.9], "Ge4": [5.08, 2.06, 2.57], "Ge5": [4.16, 5.97, 7.0], "Ge6": [8.89, 7.92, 3.61], "Ge7": [11.45, 9.47, 8.55], "Ge8": [5.05, 1.23, 6.77], "Ge9": [4.36, 2.43, 10.8], "Ge10": [7.1, 5.72, 4.65], "Ge11": [1.97, 9.57, 7.82], "Ge12": [6.59, 3.94, 7.17], "Ge13": [1.63, 4.59, 3.51], "Ge14": [11.07, 9.94, 3.8], "Ge15": [8.91, 7.89, 9.43], "Ge16": [0.25, 2.47, 1.56], "Ge17": [8.96, 4.91, 8.85], "Ge18": [4.72, 11.15, 3.91], "Ge19": [4.97, 8.71, 7.75], "Ge20": [1.49, 6.27, 11.2], "Ge21": [6.52, 8.93, 5.05], "Ge22": [4.21, 7.78, 1.2], "Ge23": [-0.07, 11.8, -0.16], "Ge24": [9.91, 2.14, 8.42], "Ge25": [1.78, 11.07, 4.94], "Ge26": [0.57, 1.84, 8.25], "Ge27": [-0.16, 6.57, 2.27], "Ge28": [1.33, 9.04, 0.97], "Ge29": [6.85, 10.15, 9.62], "Ge30": [10.08, 4.5, 0.68], "Ge31": [7.22, 1.48, 10.13], "Ge32": [2.85, 2.35, 4.96], "Ge33": [10.52, 0.23, 1.87], "Ge34": [8.05, 2.21, 1.78], "Ge35": [7.4, 8.48, 0.58], "O36": [3.23, 10.33, 4.32], "O37": [3.37, 3.57, 9.93], "O38": [3.03, 5.42, 2.92], "O39": [0.95, 1.52, 0.26], "O40": [9.11, 6.57, 8.31], "O41": [0.83, 5.72, 1.1], "O42": [0.9, 7.92, 10.92], "O43": [11.26, 3.22, 0.68], "O44": [4.82, 0.31, 2.57], "O45": [10.51, 10.1, 7.22], "O46": [8.13, 7.38, 10.91], "O47": [8.25, 8.95, 4.89], "O48": [11.92, 1.11, 2.44], "O49": [7.26, 4.5, 8.68], "O50": [7.61, 4.64, 5.91], "O51": [4.96, 4.43, 6.87], "O52": [0.27, 5.69, 3.72], "O53": [1.84, 3.76, 5.03], "O54": [7.19, -0.01, 9.24], "O55": [3.48, 6.52, 0.2], "O56": [4.59, 0.12, 8.04], "O57": [5.86, 2.55, 9.88], "O58": [3.05, 9.11, 1.33], "O59": [0.45, 8.76, 8.11], "O60": [2.81, 5.73, 8.04], "O61": [5.49, 0.42, 5.3], "O62": [8.57, 6.21, 3.86], "O63": [5.26, 9.51, 9.26], "O64": [1.95, 0.91, 4.52], "O65": [11.51, 1.82, 9.05], "O66": [6.77, 2.4, 2.94], "O67": [8.04, 8.41, 2.18], "O68": [6.19, 7.2, 5.11], "O69": [1.93, 1.17, 9.05], "O70": [0.47, 10.14, 4.3], "O71": [5.85, 9.59, 6.51], "O72": [3.6, 6.4, 5.4], "O73": [4.69, 7.49, 2.85], "O74": [10.52, 8.55, 9.69], "O75": [5.76, 5.04, 3.75], "O76": [10.76, 0.04, 0.12], "O77": [9.85, 3.79, 7.83], "O78": [0.74, 10.65, 0.89], "O79": [4.7, 2.92, 1.1], "O80": [6.48, 2.19, 7.13], "O81": [3.96, 0.72, 10.73], "O82": [5.35, 7.01, 7.78], "O83": [0.32, 8.25, 2.21], "O84": [8.77, 2.19, 9.74], "O85": [7.5, 10.12, -0.07], "O86": [5.73, 8.04, 0.39], "O87": [-0.04, 0.96, 6.87], "O88": [5.91, 9.89, 3.72], "O89": [9.18, 1.11, 2.51], "O90": [10.6, 8.24, 3.83], "O91": [9.54, 0.94, 7.18], "O92": [7.43, 1.29, 0.43], "O93": [7.95, 9.15, 8.67], "O94": [2.52, 10.31, 9.31], "O95": [3.27, 8.54, 7.31], "O96": [9.59, 4.95, 10.46], "O97": [1.19, 3.42, 7.83], "O98": [1.78, 10.89, 6.68], "O99": [1.07, 5.17, 9.96], "O100": [1.54, 3.29, 2.34], "O101": [10.51, 5.95, 1.6], "O102": [3.54, 2.09, 6.54], "O103": [10.4, 10.38, 2.26], "O104": [-0.26, 11.12, 9.6], "O105": [10.32, 11.2, 4.77], "O106": [8.61, 3.82, 1.36], "O107": [4.12, 2.75, 3.84], "Ga108": [10.77, -0.15, 6.56]}}, "gap_in_hse06_ev": 5.19, "gap_in_r2scan_ev": 3.9, "levels": [{"charges": "0/−1", "above_valence_edge_in_hse06_ev": 1.41, "below_conduction_edge_in_hse06_ev": 3.78, "above_valence_edge_in_r2scan_ev": 0.68, "notes_on_hse06": ["Here the spin changes on the atoms beside the Ga, and hardly on the Ga itself."]}, {"charges": "−1/−2", "above_valence_edge_in_hse06_ev": null, "below_conduction_edge_in_hse06_ev": null, "notes_on_hse06": ["Here there is no value, as a carrier is spread over the cell at charge −2."]}], "vertical_levels": [{"from_charge": "0", "to_charge": "−1", "above_valence_edge_in_hse06_ev": 3.2, "below_conduction_edge_in_hse06_ev": 1.99}, {"from_charge": "−1", "to_charge": "0", "above_valence_edge_in_hse06_ev": 0.3, "below_conduction_edge_in_hse06_ev": 4.89}], "states_in_hse06": [{"charge": "0", "unpaired_electrons": 1, "carriers": "on or beside the defect", "lowest_of_the_charges_tried_at_fermi_levels": "below 1.41 eV", "formation_energy_in_r2scan_ev": 1.96, "bonds_of_the_added_Ga": "O at 1.77, O at 1.78, O at 1.86, O at 1.92 Å", "atoms_with_most_spin": [{"atom": "O87", "spin": 0.61, "from_the_added_atom_angstrom": 1.9, "bonds": "Ge at 1.79, Ga at 1.92 Å"}, {"atom": "O91", "spin": 0.39, "from_the_added_atom_angstrom": 1.9, "bonds": "Ge at 1.76, Ga at 1.86 Å"}], "unpaired_electrons_tried_in_either_method": [1], "starts": {"HSE06": 3, "r²SCAN": 16}, "largest_force_ev_per_angstrom": 0.028, "relaxed_positions_of_atoms_that_moved_over_0.15_angstrom": {"Ge14": [11.2, 9.82, 3.67], "O36": [3.32, 10.36, 4.44], "O43": [11.35, 3.32, 0.48], "O45": [10.39, 9.98, 7.28], "O48": [11.77, 1.23, 2.4], "O70": [0.6, 10.01, 4.14], "O77": [9.93, 3.92, 7.96], "O87": [-0.2, 1.17, 6.87], "O89": [9.05, 0.8, 2.48], "O91": [9.8, 1.19, 7.04], "O96": [9.21, 4.89, 10.62], "O98": [1.56, 10.85, 6.64], "O103": [10.59, 10.28, 2.11], "O105": [10.47, 11.07, 4.61], "O106": [8.8, 3.65, 1.65], "Ga108": [10.71, -0.33, 6.46]}}, {"charge": "−1", "unpaired_electrons": 0, "lowest_of_the_charges_tried_at_fermi_levels": "above 1.41 eV", "formation_energy_in_r2scan_ev": 2.64, "correction_included_in_hse06_ev": 0.3, "bonds_of_the_added_Ga": "O at 1.81, O at 1.83, O at 1.84, O at 1.85 Å", "unpaired_electrons_tried_in_either_method": [0], "starts": {"HSE06": 2, "r²SCAN": 7}, "largest_force_ev_per_angstrom": 0.013, "relaxed_positions_of_atoms_that_moved_over_0.15_angstrom": {"Ge17": [8.86, 4.91, 8.97], "Ge34": [8.09, 2.07, 1.89], "O40": [9.09, 6.57, 8.49], "O43": [11.39, 3.4, 0.39], "O46": [8.23, 7.52, 11.06], "O48": [11.68, 1.35, 2.39], "O67": [8.08, 8.61, 2.26], "O70": [0.5, 10.01, 4.45], "O77": [9.93, 3.91, 8.03], "O89": [9.01, 0.72, 2.46], "O91": [9.5, 1.15, 7.11], "O96": [9.03, 4.87, 10.7], "O98": [1.93, 10.89, 6.7], "O103": [10.74, 10.32, 2.16], "O105": [10.3, 11.18, 4.62], "O106": [8.91, 3.61, 1.75]}}, {"charge": "−2", "unpaired_electrons": 1, "carriers": "some spread over the cell", "bonds_of_the_added_Ga": "O at 1.81, O at 1.83, O at 1.84, O at 1.85 Å", "atoms_with_most_spin": [{"atom": "Ge27", "spin": 0.03, "from_the_added_atom_angstrom": 7.0, "bonds": "O at 1.75, O at 1.75, O at 1.76, O at 1.76 Å"}], "unpaired_electrons_tried_in_either_method": [1], "starts": {"HSE06": 2, "r²SCAN": 11}, "largest_force_ev_per_angstrom": 0.013, "relaxed_positions_of_atoms_that_moved_over_0.15_angstrom": {"Ge34": [8.09, 2.07, 1.88], "O43": [11.38, 3.4, 0.4], "O46": [8.23, 7.51, 11.03], "O48": [11.7, 1.33, 2.38], "O67": [8.1, 8.58, 2.25], "O70": [0.51, 10.01, 4.44], "O77": [9.91, 3.9, 7.99], "O89": [9.02, 0.73, 2.45], "O91": [9.49, 1.13, 7.1], "O96": [9.09, 4.89, 10.66], "O103": [10.74, 10.31, 2.15], "O105": [10.31, 11.17, 4.6], "O106": [8.89, 3.62, 1.72]}}]}